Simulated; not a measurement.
{"formula": "Na6Hf2O7", "space_group": "P-1", "property": "orbital make-up of the electronic states", "method": {"name": "r²SCAN, with Löwdin's projections of the states", "program": "our DFT code", "known_error": "In our tests on 61 crystals, our DFT code and VASP agreed within 0.05 eV on a centre and 1 point on a share nine times in ten, but another choice of orbitals often changes a share by 10 to 60% of itself, and typically moves a centre by 0.1 eV, or by 0.3 for an early metal's d and 0.7 for a metal's p."}, "notes": ["Our DFT code projects the states on free atoms' orbitals, made orthogonal by Löwdin's method, and our own script averages over energy, so counts and shares are approximate.", "A shell's centre is the mean energy of the middle 80% of its filled states, over all its element's atoms, and its marks are the means around their 10% and 90% points. Its count includes its share of the bonds, so a formally empty shell has one too.", "What a shell has below the lowest energy that is counted, as in the 2s bands of N, O and F, is left out, so its count can be short.", "Energies are from the valence-band top, and states are counted down to −12 eV. A shell may have gaps between its marks, so its centre is a mean and needn't be a level. Weight in a distant band can pull a mark far out, and the centre too.", "The shares of the highest filled and the lowest empty state are means over any states that are degenerate with them. Those within 0.3 eV can differ, since a flatter band nearby can outweigh that state.", "These states are calculated without spin–orbit coupling, which would split Hf 5d.", "The remaining notes are on the crystal's structure and ground state.", "The gap in r²SCAN is typically 20 to 30% too narrow, by our tests."], "caution": "Some of these results are doubtful; see the notes after them.", "structure": {"cell": {"a": 5.571, "b": 5.673, "c": 6.534, "alpha": 87.37, "beta": 73.78, "gamma": 77.11}, "sites": [["Na", "2i", 0.2493, 0.5881, 0.4376], ["Na", "2i", 0.2779, 0.1184, 0.1754], ["Na", "2i", 0.2998, 0.1521, 0.685], ["Hf", "2i", 0.2417, 0.6446, 0.9312], ["O", "1a", 0, 0, 0], ["O", "2i", 0.004, 0.5045, 0.7887], ["O", "2i", 0.4432, 0.7559, 0.6545], ["O", "2i", 0.4813, 0.7022, 0.1111]], "relaxed_in": "r²SCAN", "starting_structure": "a calculated one from the Open Quantum Materials Database"}, "values": {"filled_shells": {"Hf 5d": {"electrons_per_atom": 1.8, "centre_eV": -2.43, "lower_mark_eV": -3.2, "upper_mark_eV": -1.1}, "O 2p": {"electrons_per_atom": 5.1, "centre_eV": -1.39, "lower_mark_eV": -3.0, "upper_mark_eV": -0.2}}, "shares_within_0.3_eV_of_the_valence_band_top_percent": {"O 2p": 97, "the rest": 3}, "shares_within_0.3_eV_of_the_conduction_band_bottom_percent": {"O 2p": 7, "Hf 5d": 1, "the rest": 92}, "shares_of_the_highest_filled_state_percent": {"O 2p": 98, "the rest": 2}, "shares_of_the_lowest_empty_state_percent": {"O 2p": 3, "Hf 5d": 1, "the rest": 96}}, "ground_state": {"method": "r²SCAN", "program": "our DFT code", "energy_above_hull_meV_per_atom": 12, "magnetic_order": "none"}, "notes_on_the_results": {"notes": ["The rest of the states lies in shells that aren't named, such as most elements' outer s, or in no orbital, as between the atoms. At the conduction-band bottom it is so large that the named shells are a poor description. Most metals' empty p shells aren't projected on, so their neighbours' counts and shares take in part of that weight."]}, "run_times": {"this_property": ["Our DFT code, r²SCAN single point with density of states (15 atoms, 100 k-points, 990-point k-mesh for the density of states): 90 s on 16 vCPUs (Intel Xeon)."]}}